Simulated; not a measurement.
{"formula": "FeB4O7", "space_group": "P2_1/m", "property": "band gap and magnetic moments under pressure", "method": {"name": "r²SCAN+U (U = 2.5 eV on Fe), from cells of slightly less and more volume with the shape and atoms relaxed, at 0 K", "program": "dft", "known_error": "In our tests of r²SCAN on nine mostly stiff crystals without moments, the gap's dE/d ln V was on average 1.0 eV from the measured one and its dE/dP 7 meV per GPa, though a soft crystal's error per GPa can be many times that, and those tests say nothing of a magnet's slopes."}, "notes": ["The remaining notes are on the crystal's structure and ground state.", "In our tests on oxides, the gap in r²SCAN with a U missed measured ones by 0.5 eV on average, and was about as often too wide as too narrow.", "r²SCAN+U can choose the wrong magnetic order, or give one to a crystal that really has none.", "With a U, an order of the d orbitals can distort a crystal far more than it really does."], "caution": "Some of these results are doubtful; see the notes after them.", "values": {"gap_slope_with_pressure_meV_per_GPa": -4.0, "gap_slope_with_log_volume_eV": 0.92, "least_direct_gap_slope_with_log_volume_eV": 1.13, "log_moment_slope_with_log_volume": 0.02, "hydrostatic_bulk_modulus_GPa": 228}, "structure": {"cell": {"a": 6.322, "b": 5.188, "c": 6.362, "beta": 117.66}, "sites": [["Fe", "2e", 0.2276, 0.25, 0.2258], ["B", "2e", 0.6847, 0.25, 0.9213], ["B", "2e", 0.9188, 0.25, 0.6817], ["B", "4f", 0.296, 0.5002, 0.7056], ["O", "2e", 0.1922, 0.25, 0.756], ["O", "2e", 0.7569, 0.25, 0.1924], ["O", "2e", 0.913, 0.25, 0.9104], ["O", "4f", 0.1913, 0.5228, 0.452], ["O", "4f", 0.4488, 0.5233, 0.1874]], "relaxed_in": "r²SCAN+U (U = 2.5 eV on Fe)", "starting_structure": "a calculated one from the Materials Project"}, "ground_state": {"method": "r²SCAN+U", "program": "dft", "energy_above_hull_meV_per_atom": 7, "band_gap_eV": 3.19, "magnetic_order": "antiferromagnetic"}, "notes_on_the_results": {"notes": ["With 2% less and more volume (steps of 0.02 in ln V), and the shape and atoms relaxed, in the same magnetic order, the pressure changes by +4.76 and −4.37 GPa, which is a bulk modulus of 228 GPa. Each 1% of volume changes a by 0.33%, b by 0.35% and c by 0.27%, and the angles too.", "The r²SCAN+U gap changes by −18 meV when squeezed and by +19 meV when stretched, so dE/d ln V is 0.92 eV and dE/dP is −4.0 meV per GPa.", "The least direct gap changes by −23 meV when squeezed and by +23 meV when stretched, so its dE/d ln V is 1.13 eV and its dE/dP is −5.0 meV per GPa.", "The integral of the spin density's size, which is 0.33 μB per atom, changes by −0.04% when squeezed and by +0.04% when stretched, so d ln m/d ln V is 0.02.", "A slope of under 1 eV in the volume is within the method's error, so even its sign is unsure.", "The remaining notes are on the crystal's structure and ground state.", "The crystal's structure is within 0.1 Å of space group Cmcm.", "The crystal's relaxation began in space group Cmcm with 24 atoms in the primitive cell, and didn't keep that symmetry."]}, "run_times": {"this_property": ["r²SCAN+U relaxation in a fixed cell, 9 runs (48 atoms, 108 k-points, spin-polarised): from 92 s (3 steps) to 3.9 min (6 steps) on 16 vCPUs (AMD EPYC), summing to 26 min.", "r²SCAN+U single point with band energies, 3 runs (48 atoms, 108 k-points, bands at 61 k-points, spin-polarised): 61 to 73 s each on 16 vCPUs (AMD EPYC), summing to 3.4 min.", "Together these used 7.8 vCPU-hours."]}}